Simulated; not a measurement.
{"formula": "Sr3FeTa2O9", "space_group": "C2/m", "property": "magnetic ground state among collinear orders", "method": {"name": "r²SCAN+U (U = 2.5 eV on Fe)", "program": "dft", "known_error": "On oxides and halides with a U in our tests, it told rightly whether a magnet has a net moment or is an antiferromagnet in 158 of 184, missed measured ordered moments by 0.3 μB on average, and gave an order to 10 of 11 that really have none. Its competing phases and elements may have used any of our builds. Put on one zero, their energies agreed within 0.13 meV per atom in nine of ten, but about one magnetic run in fifty ended in another state."}, "notes": ["The moments are spins alone, and a site's is that within a sphere whose radius is about 0.4 of its atom's shortest bond.", "A label such as O3 counts that element's sites, in the structure's order.", "The values with spin–orbit coupling rest on a further run, with no atom moved and the spins started along c. All the others leave it out.", "In our tests on oxides, the gap in r²SCAN with a U missed measured ones by 0.5 eV on average, and was about as often too wide as too narrow.", "With a U, an order of the d orbitals can distort a crystal far more than it really does."], "caution": "Some of these results are doubtful; see the notes after them.", "structure": {"cell": {"a": 9.892, "b": 5.64, "c": 7.03, "beta": 90.3}, "sites": [["Sr", "2a", 0, 0, 0], ["Sr", "4i", 0.3353, 0, 0.6606], ["Fe", "2c", 0, 0, 0.5], ["Ta", "4i", 0.3347, 0, 0.1755], ["O", "2b", 0, 0.5, 0], ["O", "4e", 0.25, 0.25, 0], ["O", "4i", 0.1771, 0, 0.3313], ["O", "8j", 0.0804, 0.2533, 0.68]], "relaxed_in": "r²SCAN+U (U = 2.5 eV on Fe)", "starting_structure": "a calculated one from the Alexandria database"}, "values": {"magnetic_order": "antiferromagnetic", "kind_of_order_is_decided_in_this_method": true, "net_moment_μB_per_formula_unit": 0.0, "site_moments_μB": {"Fe": [3.46, -3.46], "O3": [0.03, -0.03], "O4": [0.03, -0.03]}, "with_spin_orbit": {"sizes_of_spin_moments_μB": {"Fe": 3.46}}, "without_it_on_the_same_k_points": {"sizes_of_spin_moments_μB": {"Fe": 3.46}}, "list_of_orders": [{"order": "the ground state's order (spins opposed in all of the Fe–Fe pairs at 5.64 Å, half at 5.69 Å and none at 7.03 Å)", "energy_meV_per_magnetic_atom": -1.8}, {"order": "spins opposed in all of the Fe–Fe pairs at 5.64 Å, half at 5.69 Å and all at 7.03 Å", "energy_meV_per_magnetic_atom": -1.8}, {"order": "spins opposed in none of the Fe–Fe pairs at 5.64 Å, none at 5.69 Å and all at 7.03 Å", "energy_meV_per_magnetic_atom": -0.7}, {"order": "spins opposed in none of the Fe–Fe pairs at 5.64 Å, all at 5.69 Å and none at 7.03 Å", "energy_meV_per_magnetic_atom": -0.4}, {"order": "parallel spins", "energy_meV_per_magnetic_atom": 0}]}, "ground_state": {"method": "r²SCAN+U", "program": "dft", "energy_above_hull_meV_per_atom": 5}, "notes_on_the_results": {"notes": ["By their coarse meshes of k-points, the list's energies can be several meV off.", "The crystal's relaxation began in space group P-3m1 with 15 atoms in the primitive cell, and didn't keep that symmetry.", "The lowest calculated mixture of competing phases rests on the fitted energy of Fe, with which that metal's compounds are usually off by 0.1 eV for each of its atoms, and seldom by over 0.3. Alloys and other metal-rich compounds of Fe are left out in r²SCAN+U, and one of them might lower the mixture.", "Spins are opposed in all of the Fe–Fe pairs at 5.64 Å and in half at 5.69 Å. The spins form alternating (1 −1 0) layers, 4.9 Å apart.", "This is the lowest state found from seven collinear starts. The list's distances and energies, per Fe, are from rougher runs with fewer k-points, on the structure relaxed from parallel spins. With the full k-points, and relaxed only where that promised a gain, this state lies 1.8 meV per Fe below parallel spins. Relaxing this order promised next to no gain, so its structure is the one to which the parallel start relaxed. The list leaves out further states, from −0.3 up.", "The electrons with a U may settle in several states, and this is the lowest that a search found in this cell. The orbitals with a U have less symmetry than the starting structure, and the atoms were free to follow. A run that starts from free atoms' orbitals, with high parallel spins, ends instead in a metal. That lies 33 meV per atom above the lowest state that a search of the orbitals finds, with both on a starting guess that a learned potential had relaxed and DFT hadn't."]}}